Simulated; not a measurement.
{"formula": "TaZn2In", "space_group": "P4/mmm", "property": "optical response and colour of a metal", "method": {"name": "r²SCAN", "program": "dft", "known_error": "In our tests on 21 metals, its reflectance near 633 nm missed the measured one by 4 percentage points in the median, but by 19 to 28 in copper, TiN and AuAl₂, and in an earlier test by 38 in VN."}, "notes": ["The spectrum is that of independent particles, without local fields or spin–orbit coupling. The free electrons' damping isn't calculated, but taken as 0.1 eV. The transitions between bands are smeared by 0.1 eV, and their lifetimes, which would smooth peaks and dips, are left out.", "A reflectance is a flat surface's at normal incidence, and the colour is that of its mirror reflection in daylight. They and ε are means over polarisations. The film is free-standing and has that mean ε, and the sunlight is AM1.5G. The sphere is far smaller than the wavelength, and a value for a range is a mean over photon energy.", "The lowest plasmon is taken as the first energy at which ε₁ rises through zero with an ε₂ under 2, or under 5 if that zero is sharp. The strongest peak of energy loss can lie far higher. Over 8 eV ε₁ often grazes zero, so the plasmon can be many eV wide, and another zero could have counted. Its energy hasn't been tested against measurement."], "structure": {"cell": {"a": 4.074, "c": 3.983}, "sites": [["Ta", "1a", 0, 0, 0], ["Zn", "2e", 0, 0.5, 0.5], ["In", "1c", 0.5, 0.5, 0]], "relaxed_in": "r²SCAN", "starting_structure": "a calculated one from the Alexandria database"}, "values": {"unscreened_plasma_energy_of_free_electrons_eV": 5.03, "least_unscreened_plasma_energy_over_polarisations_eV": 4.96, "polarisation_of_plasmon_and_onset": "none, as they are those of the mean ε", "lowest_plasmon_eV": 14.67, "interband_onset_eV": null, "reflectance_percent": {"450 nm": 49, "550 nm": 52, "633 nm": 46, "650 nm": 45}, "permittivity_at_633_nm": {"ε1": 12, "ε2": 17}, "interband_ε2": {"0.5 eV": 14, "0.75 eV": 12, "1 eV": 10, "1.25 eV": 10, "1.5 eV": 13, "2 eV": 17, "3 eV": 13, "5 eV": 16}, "colour_CIELAB": {"L*": 76, "a*": -5, "b*": 2, "C*": 5}, "sunlight_absorbed_by_an_opaque_piece_percent": 50, "daylight_through_a_10_nm_film_percent": 20, "width_of_hyperbolic_range_eV": 0.0, "absorption_of_a_small_sphere_in_water_um2_per_um3": {"400 to 700 nm": 12, "700 to 1350 nm": 7.3}, "mean_interband_ε2_from_800_to_2500_nm": 12}, "ground_state": {"method": "r²SCAN", "program": "dft", "energy_above_hull_meV_per_atom": 120, "magnetic_order": "none"}, "notes_on_the_results": {"notes": ["The free electrons' plasma energy is 5.03 eV (5.0 across c and 5.2 along c). The mean ε₁ first rises through zero at 1.12 eV, but with an ε₂ of 12 that is too damped to count as a plasmon. The lowest zero that is sharp, or has little loss, is the plasmon at 14.67 eV.", "Up to 8 eV, the mean ε₂ of the transitions between bands has local peaks of 15 at 0.6 eV, 23 at 2.3 eV and 19 at 5.2 eV. It is already over 1 at 0.3 eV, the lowest energy that is looked at, so no onset is given. A clear window, in which it stays under 1 just above the plasmon, is looked for only where the plasmon lies under 5 eV.", "At 633 nm, depending on the polarisation, it reflects 47% across c and 42% along c, a contrast of 5 points.", "Between 0.5 and 5 eV, a small sphere of it in water absorbs with its most prominent peak at 1.12 eV, where its cross-section for each volume is 9.0 μm² per μm³ and ε is −4.0 + 11i for the polarisation that absorbs most. By 5 eV that cross-section has risen further, to 28. The sphere's plasmon needs ε₁ near −3.5 and a small ε₂.", "From 2.84 eV to 3.03 eV, ε₁ is negative for one polarisation and positive for another, and that is the widest of several such stretches. But to count as hyperbolic it has to be larger in size than ε₂ in both, and no such range is 0.05 eV wide. Within that stretch it comes nearest at 2.92 eV, where ε is −0.90 + 16i across c and 3.8 + 9.7i along c."]}, "run_times": {"this_property": ["r²SCAN single point with independent-particle optics (4 atoms, 864 k-points, 52 bands, k·p interpolation between the k-points): 40 s on 4 vCPUs (Intel Xeon)."]}}